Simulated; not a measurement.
{"formula": "Tb2TeSe2", "space_group": "Immm", "property": "band gap", "method": {"name": "HSE06, without phonons or spin–orbit coupling, but for the values that name the coupling", "program": "our DFT code", "known_error": "In our tests on six semiconductors with 4f electrons in the core, HSE06's gap was narrower than the measured one, mostly an edge of absorption, by 0.35 eV on average and by up to 0.6."}, "notes": ["Real 4f levels can lie within the gap, and absorb light below it.", "Coordinates of k are in the reciprocal axes of the conventional cell.", "The remaining notes are on the crystal's structure and ground state.", "Tb is calculated as trivalent, with its 4f electrons held in the core, so their moment and levels are left out. Its PAW file is pslibrary's, regenerated with an added f projector that was set by agreement with VASP.", "The ground state's values with spin–orbit coupling are our DFT code's without it, plus the changes that VASP finds in r²SCAN, since our DFT code can't add it with our PAW files that hold 4f electrons in the core."], "caution": "The crystal's structure or ground state is in some doubt; see the notes after the results.", "values": {"band_gap_eV": 2.04, "gap_type": "indirect", "valence_top_at": "Γ", "conduction_bottom_at": "zone-boundary point k = (0, 0, 1)", "least_direct_gap_eV": 2.49, "least_direct_gap_at": "zone-boundary point k = (0, 0.5, 0.5)", "band_gap_with_spin_orbit_eV": 1.86, "least_direct_gap_with_spin_orbit_eV": 2.41}, "structure": {"cell": {"a": 4.233, "b": 5.641, "c": 13.335}, "sites": [["Tb", "4i", 0, 0, 0.1658], ["Te", "2b", 0, 0.5, 0.5], ["Se", "4j", 0.5, 0, 0.3095]], "relaxed_in": "r²SCAN+rVV10", "starting_structure": "a calculated one, made by putting other elements into a structure from the Materials Project or the Crystallography Open Database and relaxing it with the learned potential PET-OMat"}, "ground_state": {"method": "r²SCAN+rVV10", "program": "our DFT code", "energy_above_hull_meV_per_atom": 24, "band_gap_eV": 1.67, "band_gap_with_spin_orbit_eV": 1.49, "magnetic_order_without_4f_moments": "none"}, "notes_on_the_results": {"notes": ["The gap with spin–orbit coupling is HSE06's, less the 0.18 eV that the coupling takes from the gap in VASP's r²SCAN on this structure. That is only an estimate, and may be too wide, since VASP's band edges weren't searched for. The least direct gap with it is estimated in the same way. The coupling can't be added in our DFT code, since our PAW files with 4f electrons in the core are only scalar-relativistic.", "The remaining notes are on the crystal's structure and ground state.", "The ground state's band edges weren't searched for again with spin–orbit coupling, so its gap with that may be too wide."]}, "run_times": {"this_property": ["Our DFT code, HSE06 single point with band energies (5 atoms, 72 k-points, bands at 7 k-points): 90 s on 16 vCPUs (Intel Xeon)."]}}